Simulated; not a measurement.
{"formula": "Hf2TiO6", "space_group": "P4_2/mnm", "property": "refractive index and optical absorption", "method": {"name": "r²SCAN by independent particles, moved to HSE06's gap, without excitons, local fields, phonons or spin–orbit coupling", "program": "dft", "known_error": "In our tests on 54 crystals with direct gaps over 1.2 eV, it missed the refractive index measured below the gap by 3% on average, while Abbe numbers were about a quarter too high, and absorption near the edge was often only half the measured."}, "notes": ["The onsets share the error of HSE06's gap. In our tests on 35 oxides of early transition metals to which it gave over 4 eV, HSE06's gap was always wider than the measured one, mostly an edge of absorption, by 1.0 eV on average.", "The remaining notes are on the crystal's structure and ground state.", "In a wide-gap oxide of Ti, V, Nb, Ta, Mo or W, the gap in r²SCAN is typically 0 to 15% below the measured edge of absorption, by our tests."], "values": {"refractive_index_at_long_wavelengths": 2.14, "electronic_permittivity": 4.6, "refractive_index_at_589_nm": 2.2, "refractive_index_at_589_nm_by_polarisation": {"across c": 2.16, "along c": 2.28}, "birefringence_at_long_wavelengths": 0.112, "birefringence_at_589_nm": 0.116, "abbe_number": 28, "onset_of_direct_absorption_at_1_per_μm_eV": 4.73, "onset_above_band_gap_eV": 0.42, "onset_of_direct_absorption_at_10_per_μm_eV": 4.9, "direct_absorption_at_589_nm_per_μm": 0, "efficiency_of_an_ideal_solar_cell_0.5_μm_thick_by_direct_absorption_percent": 0.0}, "structure": {"cell": {"a": 4.756, "c": 9.4}, "sites": [["Hf", "4e", 0, 0, 0.3328], ["Ti", "2a", 0, 0, 0], ["O", "4f", 0.2956, 0.2956, 0], ["O", "8j", 0.3089, 0.3089, 0.3411]], "relaxed_in": "r²SCAN", "starting_structure": "a calculated one from the Alexandria database"}, "ground_state": {"method": "r²SCAN", "program": "dft", "energy_above_hull_meV_per_atom": 50, "magnetic_order": "none"}, "notes_on_the_results": {"notes": ["Every transition is moved up by 1.29 eV, which makes the least direct gap 4.36 eV, as in HSE06. The band gap in HSE06 is 4.31 eV, and without phonons nothing is absorbed between the two.", "The transition across r²SCAN's least direct gap, at Γ, is forbidden or nearly so: its Kane energy 2|p|²/m is under 0.01 eV. The first transition at that point whose mean Kane energy is 1 eV or more lies 0.79 eV higher.", "Direct absorption that is under 1 per μm, but can still matter in a thick piece, begins at the least direct gap of 4.36 eV.", "The polarisations' onsets lie close together: their spread, from where one reaches 1 per μm to where all do, is 0.02 eV.", "Up to 11 eV, the mean ε₂, smoothed, has peaks of 6.5 at 5.5 eV and 5.9 at 9.0 eV."]}, "run_times": {"this_property": ["HSE06 single point with band energies (18 atoms, 32 k-points, bands at 3 k-points): 59 s on 16 vCPUs (AMD EPYC).", "r²SCAN single point with independent-particle optics, 2 runs (18 atoms, 72 k-points): 25 s (1 k-point for the optics, 58 empty bands) and 4.1 min (79 empty bands) on 4 vCPUs (Intel Xeon).", "Together these used 34 vCPU-minutes."]}}